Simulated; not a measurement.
{"formula": "Cu2HgIn2S5", "space_group": "Cm", "property": "point defect", "of": {"defect": "Sn on In's site", "site": ["In", "2a", 0.5949, 0, 0.6054]}, "method": {"name": "HSE06 supercell at one k-point, with the atoms held where r²SCAN left them after a search in PBEsol, and corrected for its size", "program": "VASP 6.6.1, with our DFT code for the band gap and the permittivities, and pydefect 0.10.1 for the correction", "known_error": "Twenty donors' levels were 0.13 eV from measured ones on average, but the eight deeper than 0.1 eV were 0.3 off and the worst 1.2; those tests had no host whose gap r²SCAN closes."}, "notes": ["A shallow level's depth isn't the hybrid's own, since the model takes its mass and permittivity from the study in r²SCAN.", "The remaining notes are on the crystal's structure and ground state.", "r²SCAN puts Cu's and Ag's filled d levels too high, so such a compound's gap is typically 0.6 to 1.1 eV too narrow, and can close."], "caution": "Some of these results are doubtful; see the notes after them.", "values": {"host_band_gap_eV": 0.74, "stable_charges": [1, 0], "transition_levels": [{"charges": "+1/0", "above_valence_band_eV": 0.74, "below_conduction_band_eV": 0.0, "kind": "shallow donor"}]}, "structure": {"cell": {"a": 20.693, "b": 3.966, "c": 5.594, "beta": 105.4}, "sites": [["Cu", "2a", 0, 0, 0], ["Cu", "2a", 0.1904, 0, 0.1943], ["Hg", "2a", 0.4031, 0, 0.4162], ["In", "2a", 0.5949, 0, 0.6054], ["In", "2a", 0.7924, 0, 0.8068], ["S", "2a", 0.0946, 0, 0.3321], ["S", "2a", 0.2857, 0, 0.526], ["S", "2a", 0.4997, 0, 0.7936], ["S", "2a", 0.6939, 0, 0.9818], ["S", "2a", 0.9012, 0, 0.1216]], "relaxed_in": "r²SCAN", "starting_structure": "a calculated one, made by putting other elements into a structure from the Materials Project or the Crystallography Open Database and relaxing it with the learned potential PET-OMat"}, "ground_state": {"method": "r²SCAN", "program": "our DFT code", "energy_above_hull_meV_per_atom": 13, "magnetic_order": "none"}, "notes_on_the_results": {"notes": ["Charges from +1 to −1 were calculated, in a supercell of 50 atoms whose images lie 9.7 Å apart. There, at one mean-value k-point, away from Γ, VASP relaxed twelve defect structures with PBEsol, and then, with r²SCAN, the best at each charge that the defect held. A relaxation stops, often at its first step in the second functional, once it is predicted to gain under 4 meV more in the first or 8 meV in the second, and that gain is counted. One that runs out of steps may have up to 50 meV left. The size correction (after Kumagai and Oba) uses a static permittivity of 13.9 to 15.8 by axis, from our DFT code's perturbation theory with r²SCAN. That functional gives this crystal next to no gap, so the permittivity is a rough one, from a coarse k-mesh that avoids the points of high symmetry. Of two sites it is on the one that is lowest at a charge of +1, by 0.14 eV in PBEsol. Its other charges were started only there, and on another site its levels may differ.", "VASP then ran HSE06 on two of the defect's structures and on the perfect cell, with the atoms held. Those are the states that were stable in r²SCAN or might become so, and the hybrid hasn't tested any other charge. The valence-band top is the perfect cell's highest level, moved by r²SCAN's step from its k-point to the true top, and the gap of 0.7 eV is HSE06's by our DFT code. Spin–orbit coupling is left out, and may narrow that gap by up to a few tenths of an eV.", "As the Fermi level rises through the gap, the defect's charge goes from +1 to 0. (+1/0) is shallow: no deeper state of its electron was found, and a hydrogen-like model with a calculated band mass of 0.094 free-electron masses binds it by under 0.01 eV. No negative state was found to be stable in the gap.", "Counting from the valence-band top, the study from r²SCAN's energies, in the same gap, has (+1/0) shallow, under 0.01 eV from the conduction-band bottom by a hydrogen-like model.", "At a charge of +1, it has 4 S at 2.43 to 2.49 Å, where In had 4 S at 2.47 to 2.52 Å.", "With so narrow a gap in r²SCAN the bands are far from parabolic, so the band mass is rough, and so is a shallow level's depth. Only the nearest neighbours are listed, so longer bonds may be left out.", "In r²SCAN the crystal's bands meet or nearly do, so its step to the valence-band top is rough."]}, "run_times": {"this_property": ["Our DFT code, r²SCAN single point (10 atoms, 40 k-points): 10 s on 4 vCPUs (AMD EPYC).", "Our DFT code, HSE06 single point with band energies, 2 runs (10 atoms, 100 k-points): 4.4 min (bands at 1 k-point) and 7.2 min (bands at 5 k-points) on 16 vCPUs (AMD EPYC).", "Our DFT code, HSE06 single point (10 atoms, 100 k-points): 3.1 min on 16 vCPUs (AMD EPYC).", "Our DFT code, r²SCAN single point with band energies (10 atoms, 100 k-points, bands at 4 k-points): 22 s on 4 vCPUs (AMD EPYC).", "Our DFT code, r²SCAN DFPT permittivity and Born charges with their ground state (10 atoms, 48 k-points): 2.5 min on 16 vCPUs (AMD EPYC).", "Our DFT code, r²SCAN DFPT Γ-point phonons with their ground state (10 atoms, 48 k-points): 17 min on 16 vCPUs (AMD EPYC).", "pydefect, finite-size charge corrections, 12 runs: 2 to 3 s each on 4 vCPUs (AMD EPYC), summing to 27 s.", "Its runs, timed or not, include those on the perfect crystal, and the semilocal search for the defect's structures."]}}